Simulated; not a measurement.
{"fragment": "SiH2OH", "formula": "SiH3O", "face": "tetragonal MoSi₂(110)", "about": "Part of a network of reactions for the thermal atomic layer deposition of MoSi2 on itself. The slab was cut from the crystal at rev-vdW-DF2's lattice (a = 3.215, c = 7.867 Å), and is 6.8 Å thick, with its lowest 50% of atoms held and Mo and Si outermost. In rev-vdW-DF2 its surface energy is 8% above that of the lowest face that was tried, (112), at chemical potentials midway between those of the film's equilibria with its two neighbouring solids. In rev-vdW-DF2's tests of this slab with Cl, CO and an adatom, a finer k-mesh than the energies' moved an energy of adsorption by up to 0.005 eV (0.2%), a wider cell (where the site was the same) by 0.007 eV (0.3%), and more held layers by 0.04 eV (2.1%), where the percentages are of those energies' mean size. The film is taken to be this form of the crystal, though it may grow in another, or be amorphous.", "method": "Plane-wave PAW DFT. rev-vdW-DF2 made the structures and vibrations, from starts that learned potentials proposed, and r²SCAN+rVV10, optB88-vdW and RPBE are single points on those structures. optB88-vdW is close kin to rev-vdW-DF2, so their agreement shows little, and RPBE has no dispersion, so it binds large fragments too weakly. A star marks what is adsorbed. Each fragment is alone in its cell on a clean face, where a film that grows is crowded and rough. Energies are electronic, with no zero-point energy unless they say so. The slab is Mo28Si56, with its lowest 42 atoms held, in a cell of 1.25 nm² by 22.5 Å, with a dipole correction. Its k-mesh is 2×2 shifted for structures and 3×3 for energies, which are extrapolated from a Gaussian smearing of 0.2 eV. Each energy had a search for lower electronic states. rev-vdW-DF2's also tested for a magnet, and the other methods have spin only where it found one. Free molecules and solids were relaxed in rev-vdW-DF2 too, in cells and meshes of their own, and each method has one cutoff for them and the slab. Atoms count as bonded within 1.22 times the sum of their covalent radii plus 0.1 Å, and hollows of different stacking aren't told apart. Wavenumbers are with the slab held still, so by the reduced mass the stretch of a bond to one of its atoms is too low, by up to about half where that atom is much the lighter.", "search": "The learned potential PET-MAD relaxed 40 starts, which were made by docking it at random sites. It then tried 16 changes to the lowest. Another learned potential relaxed 96 more starts. DFT relaxed 5 of the proposed structures.", "known_errors": ["Against 9 binding energies of H, O and small molecules on Ru, Rh and Ir, derived from measurements, the mean absolute error was 0.33 eV (29% of the mean size) in rev-vdW-DF2, 0.49 (43%) in r²SCAN+rVV10, 0.33 (29%) in optB88-vdW and 0.29 (25%) in RPBE. In rev-vdW-DF2, all of them were too strong. RPBE's error is mostly that of NH₃ and two alkanes, which it binds too weakly or not at all. In rev-vdW-DF2, 7 differences between them of over 0.2 eV (0.61 on average) were 25% off, and 100% had the right sign. So rev-vdW-DF2 missed our pass mark (0.2 eV and 25%, with differences under 50% off and 85% right in sign). Trends between faces are barely tested. No measured case had a halogen, a precursor or a large ligand, or was on Mo or a compound.", "A random 75 early fragments were searched again, about three times as hard and from another seed. In rev-vdW-DF2 that found a state over 0.1 eV lower (3% of a mean formation energy) in 6 of them, by at most 0.8 eV. The larger ones among them had had about 50 to 65 starts on PET-MAD, where later ones have 112."], "first_starts_that_became_something_else_on_PET-MAD": {"SiHOH* + H*": 1, "SiOH* + 2 H*": 1}, "formation_energy_eV": {"reaction": "H2O(g) + SiH4(g) → SiH2OH* + 1.5 H2(g)", "rev-vdW-DF2": -1.85, "r²SCAN+rVV10": -1.91, "optB88-vdW": -1.8, "RPBE": -1.13, "range": "0.78 eV, 47% of their mean size (0.11 eV without RPBE)", "signs": "agree"}, "in_rev-vdW-DF2": {"bonded": "Si to 1 Mo and 1 Si; H to 1 Mo", "bonds_to_the_slab_Å": {"Si3–Si(s)": [2.38], "Si3–Mo(s)": [2.58], "H5–Mo(s)": [1.83]}, "own_bonds_Å": {"O1–H2": 0.97, "O1–Si3": 1.66, "Si3–H4": 1.49, "Si3–H5": 1.7}, "bader_charge_e": -0.14, "bader_charges_e": {"O1": -1.37, "H2": 0.56, "Si3": 1.84, "H4": -0.64, "H5": -0.53}, "work_function_eV": {"clean": 4.45, "with_it": 4.71}, "d_band_centre_of_the_bonded_atoms_when_clean_eV": -0.11, "largest_move_of_a_slab_atom_Å": 0.19, "wavenumbers_cm-1": "60 98 154 204 290 317 471 635 763 811 879 1108 1505 2160 3644", "poses_and_their_eV_above_it_on_the_structures_mesh": [["Si to 1 Mo and 1 Si; H to 1 Mo", 0.0], ["Si to 1 Mo and 1 Si; H to 1 Mo", 0.08]], "structure_Å": "O1 0.00 0.00 3.16; H2 0.85 0.29 2.79; Si3 -1.25 -0.20 2.09; H4 -2.35 -0.69 2.96; H5 -1.73 1.40 1.77; Si(s) -0.64 -1.41 0.14; Mo(s) -1.51 1.23 -0.05"}, "run_times": ["a search for a fragment's poses with the learned potential PET-MAD (89 atoms): 278 s on 16 vCPUs (Intel Xeon).", "relaxations with a learned potential, and not DFT (89 atoms): 14 s on one shared H100.", "rev-vdW-DF2 relaxation of a slab, 6 runs (84 to 89 atoms): 23 to 201 s each on 16 vCPUs (AMD EPYC, Intel Xeon).", "rev-vdW-DF2 single point on a slab, with a search for lower electronic states, 3 runs (84 to 89 atoms): 35 to 408 s each on 16 vCPUs (AMD EPYC, Intel Xeon).", "r²SCAN+rVV10 single point on a slab, with a search for lower electronic states, 2 runs (84 to 89 atoms): 142 to 251 s each on 16 vCPUs (Intel Xeon).", "optB88-vdW single point on a slab, with a search for lower electronic states, 2 runs (84 to 89 atoms): 44 to 63 s each on 16 vCPUs (AMD EPYC, Intel Xeon).", "RPBE single point on a slab, with a search for lower electronic states, 2 runs (84 to 89 atoms): 98 to 101 s each on 16 vCPUs (Intel Xeon).", "rev-vdW-DF2 force constants of an adsorbate by finite differences in the DFT code (89 atoms): 388 s on 16 vCPUs (AMD EPYC)."]}